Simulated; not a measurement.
{"formula": "Cs2KYAs2", "space_group": "Ibam", "property": "relaxed structure and formation energy", "method": {"name": "r²SCAN+rVV10", "program": "dft"}, "notes": ["A learned potential took the relaxation's first steps, and DFT finished it. No distortion of lower symmetry was looked for, except any that an order of spins or orbitals brings, so the crystal may be unstable against one.", "The hull is built from a list of measured and predicted phases of these elements, in the same method. Most of those were relaxed by a learned potential and then loosely by DFT, which in a few left the potential's cell as it was.", "In our tests the cohesive energies of 22 transition metals missed by 0.4 eV per atom on average, and a compound carries its elements' errors in proportion.", "Our list of phases has no other structure of this formula, so none was compared.", "The gap in r²SCAN+rVV10 is typically 20 to 30% too narrow, by our tests."], "values": {"formation_energy_eV_per_atom": -0.937, "energy_above_hull_meV_per_atom": 0, "cohesive_energy_eV_per_atom": 3.09, "band_gap_eV": 1.63, "gap_is_direct": false, "least_direct_gap_eV": 1.65, "density_g_per_cm3": 3.94, "volume_Å3_per_atom": 38.22, "magnetic_order": "none", "dimensions_of_bonding": 3, "is_polar": false, "nearest_neighbours_Å": {"Y–As": 2.84, "K–As": 3.32, "Cs–As": 3.61}, "neighbours": {"Cs": "5 As at 3.61 to 4.28 Å, 2 K at 3.90 Å, 2 Y at 4.11 Å and 2 Cs at 4.27 Å [1 more As at 4.55 Å]", "K": "4 As at 3.32 Å [KAs₄ tetrahedron, angles 92 to 125°]", "Y": "4 As at 2.84 Å and 2 Y at 3.67 Å [YAs₄ tetrahedron, angles 99 to 115°]", "As": "2 Y at 2.84 Å (81° apart), 2 K at 3.32 Å and 5 Cs at 3.61 to 4.28 Å"}, "shortest_distances_of_other_pairs_Å": {"K–K": 3.67, "K–Y": 3.85}, "lowest_mixture_of_other_formulas": [{"formula": "Cs2KAs", "space_group": "P6_3/mmc", "share_of_atoms": 0.667, "formation_energy_eV_per_atom": -0.478, "structure_is_from": "OQMD"}, {"formula": "YAs", "space_group": "Fm-3m", "share_of_atoms": 0.333, "formation_energy_eV_per_atom": -1.831, "structure_is_from": "the Materials Project"}], "energy_above_that_mixture_meV_per_atom": -8}, "structure": {"cell": {"a": 7.695, "b": 16.24, "c": 7.34}, "sites": [["Cs", "8j", 0.222, 0.1841, 0], ["K", "4a", 0, 0, 0.25], ["Y", "4b", 0.5, 0, 0.25], ["As", "8j", 0.2002, 0.4064, 0]], "relaxed_in": "r²SCAN+rVV10", "before_relaxation": {"source": "a guess, made by putting other elements into another crystal's structure, and relaxing or resizing it with learned potentials", "space_group": "Ibam", "cell": {"a": 7.814, "b": 16.481, "c": 7.386}, "sites": [["Cs", "8j", 0.2406, 0.1849, 0], ["K", "4a", 0, 0, 0.25], ["Y", "4b", 0.5, 0, 0.25], ["As", "8j", 0.1989, 0.4078, 0]]}}, "notes_on_the_results": {"notes": ["Through its 4 As, Y shares edges with 2 Y. That count leaves out Cs and K.", "The formation energy is relative to bcc Cs, bcc K, hcp Y (ferromagnetic in r²SCAN+rVV10, unlike the real metal; the moments lower that metal by about 40 meV per Y atom) and grey As.", "No moments survive from a start with parallel spins.", "The band gap is indirect, from the zone-boundary point k = (0, 1, 0) to Γ. The least direct gap lies at Γ. Here k is in the reciprocal axes of the conventional cell."], "on_the_method": {"known_error": "On compounds with a large volume per atom in our tests, it missed measured formation enthalpies by 0.06 eV per atom and volumes by 1.7% on average. Its competing phases and elements may have used any of our builds. Put on one zero, their energies agreed within 0.13 meV per atom in nine of ten, but about one magnetic run in fifty ended in another state."}}, "run_times": {"relaxation_and_ground_state": ["The learned potential PET-MAD, first guess at the structure, which DFT may not use (12 atoms): 11 s on 4 vCPUs (Intel Xeon).", "r²SCAN+rVV10 single point (12 atoms, 3×3×3 k-mesh, spin-polarised): 17 s on 4 vCPUs (Intel Xeon).", "r²SCAN+rVV10 relaxation, 2 runs (12 atoms): 7 s (3×3×3 k-mesh, 7 steps) and 7 s (75 k-points, 2 steps) on 16 vCPUs (AMD EPYC).", "r²SCAN+rVV10 single point with band energies (12 atoms, 3×3×3 k-mesh, bands at 31 k-points): 9 s on 16 vCPUs (AMD EPYC).", "r²SCAN+rVV10 single point with band energies (12 atoms, 3×3×3 k-mesh, bands at 8 k-points): 11 s on 4 vCPUs (Intel Xeon).", "Together these used 8.7 vCPU-minutes."]}}